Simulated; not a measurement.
{"fragment": "CH", "formula": "CH", "face": "ε-TaN(10-11)", "about": "Part of a network of reactions for the thermal atomic layer deposition of TaN on itself. The slab was cut from the crystal at rev-vdW-DF2's lattice (a = 5.210, c = 2.913 Å), and is 9.2 Å thick, with its lowest 58% of atoms held and N outermost. In rev-vdW-DF2 it had the lowest surface energy of 12 endings with the film's own formula, of 4 low-index faces that aren't polar, each in its smallest cell. In rev-vdW-DF2's tests of this slab with Cl, CO and an adatom, a finer k-mesh than the energies' moved an energy of adsorption by up to 0.02 eV (0.7%), a wider cell (where the site was the same) by 0.006 eV (0.3%), and more held layers by 0.03 eV (1.1%), where the percentages are of those energies' mean size. Vibrations are taken on a rigid slab, so by the reduced mass the stretch of a bond to one of its N, other than H's, can be a quarter or more too low. The film is taken to be this form of the crystal, though it may grow in another, or be amorphous.", "method": "Plane-wave PAW DFT. rev-vdW-DF2 made the structures and vibrations, from starts that learned potentials proposed, and r²SCAN+rVV10, optB88-vdW and RPBE are single points on those structures. optB88-vdW is close kin to rev-vdW-DF2, so their agreement shows little, and RPBE has no dispersion, so it binds large fragments too weakly. A star marks what is adsorbed. Each fragment is alone in its cell on a clean face, where a film that grows is crowded and rough. Energies are electronic, with no zero-point energy unless they say so. The slab is Ta48N48, with its lowest 56 atoms held, in a cell of 1.12 nm² by 25 Å, with a dipole correction. Its k-mesh is 2×2 shifted for structures and 3×3 shifted for energies, which are extrapolated from a Gaussian smearing of 0.2 eV. Each energy had a search for lower electronic states. rev-vdW-DF2's also tested for a magnet, and the other methods have spin only where it found one. Free molecules and solids were relaxed in rev-vdW-DF2 too, in cells and meshes of their own, and each method has one cutoff for them and the slab. Atoms count as bonded within 1.22 times the sum of their covalent radii plus 0.1 Å, and hollows of different stacking aren't told apart. Wavenumbers are with the slab held still, so by the reduced mass the stretch of a bond to one of its atoms is too low, by up to about half where that atom is much the lighter.", "search": "The learned potential PET-MAD relaxed 32 starts, which were made by docking it at random sites. It then tried 16 changes to the lowest. Another learned potential relaxed 48 more starts. DFT relaxed 2 of the proposed structures.", "known_errors": ["Against 9 binding energies of H, O and small molecules on Ru, Rh and Ir, derived from measurements, the mean absolute error was 0.33 eV (29% of the mean size) in rev-vdW-DF2, 0.49 (43%) in r²SCAN+rVV10, 0.33 (29%) in optB88-vdW and 0.29 (25%) in RPBE. In rev-vdW-DF2, all of them were too strong. RPBE's error is mostly that of NH₃ and two alkanes, which it binds too weakly or not at all. In rev-vdW-DF2, 7 differences between them of over 0.2 eV (0.61 on average) were 25% off, and 100% had the right sign. So rev-vdW-DF2 missed our pass mark (0.2 eV and 25%, with differences under 50% off and 85% right in sign). Trends between faces are barely tested. No measured case had a halogen, a precursor or a large ligand, or was on Mo or a compound.", "A random 75 early fragments were searched again, about three times as hard and from another seed. In rev-vdW-DF2 that found a state over 0.1 eV lower (3% of a mean formation energy) in 6 of them, by at most 0.8 eV. The larger ones among them had had about 50 to 65 starts on PET-MAD, where later ones have 112."], "formation_energy_eV": {"reaction": "CH4(g) → CH* + 1.5 H2(g)", "rev-vdW-DF2": 0.24, "r²SCAN+rVV10": 0.22, "optB88-vdW": 0.18, "RPBE": 0.55, "range": "0.37 eV, 124% of their mean size (0.06 eV without RPBE)", "signs": "agree"}, "in_rev-vdW-DF2": {"bonded": "C to 3 Ta", "bonds_to_the_slab_Å": {"C1–Ta(s)": [2.17, 2.25, 2.29]}, "own_bonds_Å": {"C1–H2": 1.1}, "bader_charge_e": -1.19, "bader_charges_e": {"C1": -1.22, "H2": 0.03}, "work_function_eV": {"clean": 4.28, "with_it": 4.27}, "d_band_centre_of_the_bonded_atoms_when_clean_eV": 0.94, "largest_move_of_a_slab_atom_Å": 0.18, "wavenumbers_cm-1": "331 369 562 728 751 2960", "poses_and_their_eV_above_it_on_the_structures_mesh": [["C to 3 Ta", 0.0], ["C to 1 N and 2 Ta", 1.51]], "structure_Å": "C1 0.00 0.00 0.43; H2 0.20 -0.29 1.48; Ta(s) 1.50 -0.60 -1.19; Ta(s) -1.83 -0.55 -0.76; Ta(s) 0.20 1.95 -0.50"}, "run_times": ["a search for a fragment's poses with the learned potential PET-MAD (98 atoms): 104 s on 16 vCPUs (AMD EPYC).", "relaxations with a learned potential, and not DFT (98 atoms): 6 s on one shared H100.", "rev-vdW-DF2 relaxation of a slab, 3 runs (96 to 98 atoms): 72 to 375 s each on 16 vCPUs (AMD EPYC, Intel Xeon).", "rev-vdW-DF2 single point on a slab, with a search for lower electronic states, 3 runs (96 to 98 atoms): 51 to 1,028 s each on 16 vCPUs (AMD EPYC, Intel Xeon).", "r²SCAN+rVV10 single point on a slab, with a search for lower electronic states, 2 runs (96 to 98 atoms): 430 to 514 s each on 16 vCPUs (Intel Xeon).", "optB88-vdW single point on a slab, with a search for lower electronic states, 2 runs (96 to 98 atoms): 78 to 194 s each on 16 vCPUs (AMD EPYC).", "RPBE single point on a slab, with a search for lower electronic states, 2 runs (96 to 98 atoms): 79 to 153 s each on 16 vCPUs (AMD EPYC, Intel Xeon).", "rev-vdW-DF2 force constants of an adsorbate by finite differences in the DFT code (98 atoms): 321 s on 16 vCPUs (AMD EPYC)."]}